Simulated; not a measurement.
{"formula": "Cs2CrI2Cl2", "space_group": "Cmce", "property": "magnetic ordering temperature, exchange couplings and magnons", "method": {"name": "r²SCAN+U+rVV10 (U = 1 eV on Cr) fit to collinear orders' energies, with a classical Monte Carlo", "program": "The DFT code and UppASD 6.0.2", "known_error": "On oxides and fluorides with a U it was mostly too low, and came within a quarter of the measured ordering temperature for 7 of 9 in our first test but only 1 of 11 in a second, where it gave 0.1 to 2 times the measured one, and it was far too high for a ferromagnetic iodide."}, "notes": ["These values belong to the calculated collinear order, which may well not be the real one, and another order would have others.", "The couplings are from the energies of collinear orders, with the relaxed crystal held. 13 runs were made, in cells of up to 28 atoms. The k-meshes have 12 to 27 points.", "The Curie–Weiss temperature is much rougher than an ordering temperature, and can have the wrong sign where couplings compete.", "A coupling's neighbours are the number of such pairs that an atom of its first site has, on average.", "With the same couplings, quantum spins S would have mean-field and Curie–Weiss temperatures (S + 1)/S times as large as these classical ones.", "With a U the couplings and magnons may still be too strong. Classical spins order too low, which can hide that in the temperature.", "The values leave out spin–orbit coupling.", "The remaining notes are on the crystal's structure and ground state.", "In our tests on five chlorides and bromides, the gap in r²SCAN with a U was up to 1.5 eV too narrow.", "r²SCAN+U+rVV10 can choose the wrong magnetic order, or give one to a crystal that really has none."], "caution": "Some of these results are doubtful; see the notes after them.", "values": {"curie_temperature_K": 78, "mean_field_temperature_K": 184, "curie_weiss_temperature_K": 184, "model_keeps_the_order": true, "magnon_bandwidth_meV": 47, "mean_spins_with_what_they_induce_μB": {"Cr": 4.0}, "chief_couplings": [{"pair": "Cr–Cr", "distance_Å": 5.38, "neighbours": 4, "J_meV": 11.9}]}, "structure": {"cell": {"a": 17.841, "b": 7.609, "c": 7.609}, "sites": [["Cs", "8d", 0.3722, 0, 0], ["Cr", "4a", 0, 0, 0], ["I", "8d", 0.1572, 0, 0], ["Cl", "8f", 0, 0.2225, 0.2225]], "relaxed_in": "r²SCAN+U+rVV10 (U = 1 eV on Cr)", "starting_structure": "a calculated one, made by putting other elements into a structure from the Materials Project or the Crystallography Open Database and relaxing it with the learned potential PET-OMat"}, "ground_state": {"method": "r²SCAN+U+rVV10", "program": "dft", "energy_above_hull_meV_per_atom": 0, "magnetic_order": "ferromagnetic", "kind_of_order_is_decided_in_this_method": false}, "notes_on_the_results": {"notes": ["They are fitted to E = −Σ J e·e over pairs of unit vectors, so a positive J favours parallel spins. There are 4 couplings, out to 9.7 Å, which take in those of longer bonds. Of the couplings, 3 are too small to tell from none, and taken as none. The fit misses the energies by 0.46 meV per spin, where those energies span 48 meV per spin.", "All of one atom's couplings add up to: Cr +47.5 meV.", "In the model this order is stable against every small turn, so no spiral, canting or other order lies lower.", "In one direction its order has next to no stiffness, since its layers or chains are hardly coupled or since couplings cancel, and a lone layer or chain of such spins never quite orders. So the Monte Carlo's figure is only an estimate: the temperature at which the order spreads across the finite sample that was simulated, or across one of its layers. Whether and where the real crystal orders would depend on its anisotropy and on quantum fluctuations, which are left out.", "The magnons are from linear spin-wave theory without anisotropy, and some spins twist almost freely, at least in one direction, so no stiffness is given for the long waves.", "The remaining notes are on the crystal's structure and ground state.", "The magnetic order is undecided, since the lowest states are too close to rank with confidence.", "The gap depends on the order: in r²SCAN+U+rVV10 and on the same k-points, another state, with opposed spins and no net moment, has a gap that is 0.06 eV wider."]}, "run_times": {"this_property": ["r²SCAN+U+rVV10 single point, 12 runs (spin-polarised): from 6 s (14 atoms, 3×3×3 k-mesh) to 45 s (28 atoms, 12 k-points) on 16 vCPUs, summing to 5.2 min.", "r²SCAN+U+rVV10 single point (14 atoms, 3×3×3 k-mesh, spin-polarised): 36 s on 4 vCPUs (Intel Xeon).", "UppASD, classical Heisenberg Monte Carlo temperature scan with the model's ground state and spin waves (2 spins and 4 couplings per cell, supercells of some thousands of spins): 43 s on 16 vCPUs (AMD EPYC).", "Together these used 98 vCPU-minutes."]}}